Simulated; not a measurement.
{"formula": "Ba10Cu5O17", "space_group": "P-1", "property": "dielectric response", "method": {"name": "PBEsol+U (U = 7 eV on Cu) perturbation theory, at 0 K", "program": "dft", "known_error": "In our tests of PBEsol on magnetic insulators, nearly all with a U, the electronic permittivity was typically 17% above the measured one (17 crystals, whose mean errors ran from 5 to 40%), and the static one typically 15% off, mostly too high, and at worst by about 43% (19, many measured at room temperature)."}, "notes": ["HSE06, or a U, can also open a gap in a crystal that is really a metal, and an insulator's response then doesn't apply to it.", "The remaining notes are on the crystal's structure and ground state.", "Without a U, r²SCAN can turn an insulating oxide or halide with moments into a metal.", "r²SCAN can give a metal moments that are too large, or that the real one lacks, and can choose the wrong order."], "caution": "Some of these results are doubtful; see the notes after them.", "structure": {"cell": {"a": 5.707, "b": 8.989, "c": 10.693, "alpha": 93.84, "beta": 91.67, "gamma": 107.13}, "sites": [["Ba", "2i", 0.0351, 0.0304, 0.684], ["Ba", "2i", 0.1995, 0.3733, 0.9109], ["Ba", "2i", 0.2185, 0.4288, 0.283], ["Ba", "2i", 0.3956, 0.7729, 0.5127], ["Ba", "2i", 0.4111, 0.8253, 0.882], ["Cu", "1a", 0, 0, 0], ["Cu", "2i", 0.2074, 0.3988, 0.6008], ["Cu", "2i", 0.3831, 0.7929, 0.206], ["O", "1h", 0.5, 0.5, 0.5], ["O", "2i", 0.0774, 0.6917, 0.3072], ["O", "2i", 0.0884, 0.1759, 0.1161], ["O", "2i", 0.0988, 0.2291, 0.4747], ["O", "2i", 0.2786, 0.0854, 0.914], ["O", "2i", 0.28, 0.5842, 0.711], ["O", "2i", 0.2849, 0.632, 0.0748], ["O", "2i", 0.4107, 0.2968, 0.7036], ["O", "2i", 0.4524, 0.9812, 0.3089]], "relaxed_in": "r²SCAN", "starting_structure": "a calculated one from the Materials Project"}, "values": {"static_permittivity": null, "electronic_permittivity": null, "ionic_permittivity": null, "refractive_index": null, "principal_refractive_indices": null, "birefringence": null, "reflectance_below_the_gap": null, "electronic_polarisability_Å3_per_formula_unit": null, "static_permittivity_tensor": null, "electronic_permittivity_tensor": null, "born_charges_e": null, "infrared_active_frequencies_cm-1": null, "permittivity_that_each_adds": null, "other_optical_frequencies_cm-1": null, "highest_polar_longitudinal_frequency_cm-1": null}, "ground_state": {"method": "r²SCAN", "program": "dft", "energy_above_hull_meV_per_atom": 40, "magnetic_order": "antiferromagnetic"}, "notes_on_the_results": {"notes": ["No permittivity is given. In r²SCAN the gap is under 0.3 eV, so the crystal was relaxed again in PBEsol+U, with a U of 7 eV on Cu. These results are for that crystal, and the structure that is given is the one from which it began. The new cell is 2.0% smaller. In PBEsol+U the crystal has no gap, so it screens a steady field completely.", "The crystal has no gap in r²SCAN, and a separate run found one of 1.09 eV in HSE06."]}, "run_times": {"this_property": ["PBEsol+U single point, 3 runs (64 atoms, spin-polarised): from 50 s (12 k-points) to 2.0 min (96 k-points) on 16 vCPUs, summing to 4.0 min.", "PBEsol+U search for the lowest filling of the orbitals (64 atoms, 4 k-points, spin-polarised, light settings): 8.0 min on 16 vCPUs (Intel Xeon).", "PBEsol+U relaxation (64 atoms, 45 k-points, spin-polarised, 6 steps): 4.7 min on 16 vCPUs (Intel Xeon).", "PBEsol+U single point with band energies (64 atoms, 96 k-points, bands at 154 k-points, spin-polarised): 5.8 min on 16 vCPUs (Intel Xeon).", "Together these used 6.0 vCPU-hours."]}}